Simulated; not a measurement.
{"formula": "ScAgAu2", "space_group": "Pmmn", "property": "orbital make-up of the electronic states", "method": {"name": "r²SCAN, with Löwdin's projections of the states", "program": "our DFT code", "known_error": "In our tests on 61 crystals, our DFT code and VASP agreed within 0.05 eV on a centre and 1 point on a share nine times in ten, but another choice of orbitals often changes a share by 10 to 60% of itself, and typically moves a centre by 0.1 eV, or by 0.3 for an early metal's d and 0.7 for a metal's p."}, "notes": ["Our DFT code projects the states on free atoms' orbitals, made orthogonal by Löwdin's method, and our own script averages over energy, so counts and shares are approximate.", "A shell's centre is the mean energy of the middle 80% of its filled states, over all its element's atoms, and its marks are the means around their 10% and 90% points. Its count includes its share of the bonds, so a formally empty shell has one too.", "Energies are from the Fermi level, and states are counted down to −12 eV, or −17 for Sc 3d. A shell may have gaps between its marks, so its centre is a mean and needn't be a level. Weight in a distant band can pull a mark far out, and the centre too.", "Densities of states are of both spins, and are converged to about 5%, except beside narrow peaks and in dips. Those at the Fermi level are averaged over about 0.1 eV, so beside a steep edge they take in its tail.", "The d shell of Sc is wide enough to take in part of the neighbours' states, so its weight in the filled states and at the Fermi level can be too high.", "These states are calculated without spin–orbit coupling, which would split Au 5d."], "caution": "Some of these results are doubtful; see the notes after them.", "values": {"filled_shells": {"Sc 3d": {"electrons_per_atom": 1.9, "centre_eV": -2.57, "lower_mark_eV": -6.2, "upper_mark_eV": -0.2}, "Ag 4d": {"electrons_per_atom": 9.8, "centre_eV": -4.99, "lower_mark_eV": -6.3, "upper_mark_eV": -3.4}, "Au 5d": {"electrons_per_atom": 9.7, "centre_eV": -4.81, "lower_mark_eV": -6.3, "upper_mark_eV": -3.3}}, "states_at_the_fermi_level_per_eV_per_atom": 0.44, "mean_states_per_eV_per_atom_in_ranges_from_the_fermi_level": {"−1.5 to 0 eV": 0.37, "−0.3 to 0 eV": 0.48, "0 to 0.3 eV": 0.42, "0 to 1.5 eV": 0.45}, "shares_at_the_fermi_level_percent": {"Sc 3d": 49, "Au 5d": 7, "Ag 4d": 2, "the rest": 42}, "states_at_the_fermi_level_per_eV_per_atom_of_its_element": {"Sc 3d": 0.87, "Ag 4d": 0.038, "Au 5d": 0.064}}, "structure": {"origin_choice": 2, "cell": {"a": 4.802, "b": 6.103, "c": 4.92}, "sites": [["Sc", "2a", 0.25, 0.25, 0.177], ["Ag", "2b", 0.25, 0.75, 0.1832], ["Au", "4e", 0.25, 0.5021, 0.6827]], "relaxed_in": "r²SCAN", "starting_structure": "a calculated one from the Open Quantum Materials Database"}, "ground_state": {"method": "r²SCAN", "program": "our DFT code", "energy_above_hull_meV_per_atom": 77, "magnetic_order": "none"}, "notes_on_the_results": {"notes": ["Within 1.5 eV of the Fermi level the density of states, per eV and atom and averaged over about 0.1 eV, is highest (0.65) at the upper end of that range. Within 1.5 eV of the Fermi level it is lowest (0.30) at −0.90 eV.", "The rest of the states lies in shells that aren't named, such as most elements' outer s, or in no orbital, as between the atoms. At the Fermi level it is so large that the named shells are a poor description. Most metals' empty p shells aren't projected on, so their neighbours' counts and shares take in part of that weight."]}, "run_times": {"this_property": ["Our DFT code, r²SCAN single point with density of states (8 atoms, 336 k-points, 2,156-point k-mesh for the density of states): 16 s on 16 vCPUs (AMD EPYC)."]}}